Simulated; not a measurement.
{"material": "A free film of monoclinic (P2₁/c) Hf0.5Zr0.5O2 with (-101) faces, 8 layers of cations thick, at its crystal's own lattice, with 3 × (NH3 taken up) on each face of the cell", "series": ["A free film of monoclinic (P2₁/c) Hf0.5Zr0.5O2 with (-101) faces, 8 layers of cations thick, at its crystal's own lattice, with both faces ended alike. What changes is the ending.", "A free film of a compound in the phase monoclinic (P2₁/c) with (-101) faces, 8 layers of cations thick, at its crystal's own lattice, with 3 × (NH3 taken up) on each face of the cell. What changes is the compound.", "A free film of Hf0.5Zr0.5O2 with faces that come from the fluorite cube's {110}, 8 layers of cations thick, at its crystal's own lattice, with 3 × (NH3 taken up) on each face of the cell. What changes is the phase and its face.", "A free film of monoclinic (P2₁/c) Hf0.5Zr0.5O2 with (-101) faces, 8 layers of cations thick, at its crystal's own lattice, with n × (NH3 taken up) on each face of the cell. What changes is the number n."], "method": "Plane-wave PAW DFT in VASP 6.6.1, with static nuclei and a 600 eV cutoff, on a neutral periodic film of Zr8Hf8O32H18N6 with 14 Å of vacuum and a dipole correction. It was cut from the crystal's r²SCAN+rVV10 structure (indexed on a cell of 5.107, 5.209 and 5.268 Å at 90.0°, 99.2° and 90.0°), with a face of 5.209 × 6.726 Å at 90.0°. Hf and Zr fill alternate planes, which cross the film. Energies are on a 2×1 k-mesh that is shifted off Γ. Levels are on a 2×2 one with Γ, which can miss a band's edge, and so are HSE06's energies, as differences from r²SCAN+rVV10's. One-shot HSE06 is HSE06's energy and levels on r²SCAN+rVV10's orbitals, without self-consistency. There is no vibrational energy, substrate or electrode. The learned potential PET-MAD, with an electrostatic term of ours, relaxed 1195 arrangements of a face on 2 cuts of the crystal, with the inside held, and then 64 whole films. It also relaxed 11 starts made from the forms that like films take at another thickness or strain, in a smaller cell or in a like compound, or from its own with Hf and Zr exchanged. With steps from PET-MAD, r²SCAN+rVV10 relaxed 10 structures, and this is the lowest that keeps the phase. The others ended +0.04, +0.04, +0.04, +0.08, +0.12, +0.12, +0.14, +0.16 and +0.17 eV from it. No larger cell was searched, and no other phase unless this film or a like one fell into it. Every atom was free, with no symmetry. The other functionals' values are single points on that structure and on its crystal's. By our own marks, a film keeps its phase if at most a twentieth of its middle layers' bonds break, as few are new, and as vectors they lie within 0.42 Å of the crystal's on average. A bond that moves by over 1.2 Å counts as broken.", "known_errors": ["r²SCAN+rVV10's adsorption energies of water, with no vibrations, against 10 heats measured on oxides' powders: 39% off on average (our mark is 25%), and 10 are too large in size; the changes between them are 59% off (mark 50%), and 26 of 33 go the right way. This missed our marks.", "r²SCAN+rVV10's adsorption energies of water and ammonia, with no vibrations, against 6 from thermal desorption off single faces of TiO2 and MgO: 24% off on average (our mark is 25%), and 5 are too large in size; the changes between them are 40% off (mark 50%), and 6 of 6 go the right way. This met our marks.", "r²SCAN+rVV10's surface energies with water, against 7 measured on powders: 62% off on average (our mark is 25%), and 0 are too large in size; the changes between them are 92% off (mark 50%), and 13 of 17 go the right way. This missed our marks.", "The crystals' ionisation energies in HSE06, one-shot or self-consistent, against 9 from photoemission on oxides and GaN: 7% off on average (our mark is 10%), and 3 are too large in size; the changes between them are 71% off (mark 50%), and 24 of 27 go the right way. This missed our marks.", "A search with twice the effort, from another seed, found a lower form, by over 0.02 J/m², in 3 of 34 films with an ending or moved ions that keep their phase. The largest gain was 0.09 J/m², or 8% of their mean surface energy.", "The records give the forms so found, but a film with no such start may have missed as much.", "With hydrogen on the faces, the levels depend on which of several nearly tied arrangements is lowest. In 33 of our first 94 watered films with several forms, those within 0.1 eV of each other differed by over 0.5 eV in the vacuum's step, and by up to 1.9 eV, or 30% of an ionisation energy.", "In PBEsol, Quantum ESPRESSO's energies for each area differ from VASP's by 1.1% on average, in 82 of our bare films.", "On average over the 306 of our bare Hf0.5Zr0.5O2 films that had both, one-shot HSE06 differs from self-consistent HSE06 by 0.2% in the energy for each area, +0.05 eV (+0.6%) in the ionisation energy and +0.13 eV (+2.4%) in the gap."], "doubts": ["Some of these results are doubtful; see the notes after them."], "thickness_at_the_crystal's_density_nm": 1.58, "r²SCAN+rVV10_phase": "Of the 78 bonds that its middle has as cut, it has broken 0, and it has made 0 new. As vectors they lie 0.04 Å from the crystal's. The coordination there is 6.7. So it keeps its phase.", "energies": {"about": "The film's energy over that of its crystal and the gases, for the area of its two faces, so it's their mean. The cell takes up 6 NH3, as free molecules at 0 K.", "surface_energy_J_per_m2": {"r²SCAN+rVV10": 0.315, "r²SCAN": 0.316, "PBEsol": 0.236, "LDA": -0.035, "one-shot HSE06": 0.417, "spread_as_percent_of_the_main_value": 143}, "the_compound's_usual_phase": "monoclinic (P2₁/c)", "the_film's_energy_over_that_phase's_crystal_and_the_gases_meV_per_cation": {"r²SCAN+rVV10": 86.1, "r²SCAN": 86.4, "PBEsol": 64.5, "LDA": -9.6, "one-shot HSE06": 114.0}, "coverage": "8.56 × (NH3 taken up) per nm²", "energy_of_the_change_from_the_bare_film_eV": {"for": "each (NH3 taken up)", "r²SCAN+rVV10": -1.029, "r²SCAN": -0.883, "PBEsol": -0.85, "LDA": -1.176, "one-shot HSE06": -0.727, "methods_agree_on_the_sign": "yes"}}, "r²SCAN+rVV10_stress": {"about": "The film's stress beyond its crystal's, as the mean of its two faces. It's positive where a face would shrink, and x is along the cell's first axis.", "surface_stress_N_per_m": {"xx": -0.02, "yy": 0.74, "xy": 0.01}}, "levels_eV": {"the_top's_vacuum_over_the_bottom's": {"r²SCAN+rVV10": -0.01, "r²SCAN": -0.01, "PBEsol": -0.01, "LDA": -0.01}, "about_the_edges": "Against the vacuum beside each face. The film's own edges are its last filled and first empty levels, wherever in the film they lie. The crystal's edges are those of the bulk, placed by the mean potential at the middle layers' cations, so they leave out surface states and confinement.", "the_film's_own_edges": {"r²SCAN+rVV10": {"top": {"ionisation_energy": 4.25, "electron_affinity": 0.57}, "bottom": {"ionisation_energy": 4.26, "electron_affinity": 0.57}, "gap": 3.68}, "one-shot HSE06": {"top": {"ionisation_energy": 4.99, "electron_affinity": 0.64}, "bottom": {"ionisation_energy": 4.99, "electron_affinity": 0.65}, "gap": 4.35}}, "the_crystal's_edges": {"r²SCAN+rVV10": {"top": {"ionisation_energy": 4.25, "electron_affinity": -0.02}, "bottom": {"ionisation_energy": 4.25, "electron_affinity": -0.01}, "gap": 4.27}, "one-shot HSE06": {"top": {"ionisation_energy": 4.98, "electron_affinity": -0.47}, "bottom": {"ionisation_energy": 4.99, "electron_affinity": -0.46}, "gap": 5.45}}, "change_in_the_crystal's_ionisation_energy_from_the_bare_film_as_the_faces'_mean": {"r²SCAN+rVV10": -2.45, "one-shot HSE06": -2.45, "methods_agree_on_the_sign": "yes"}}, "r²SCAN+rVV10_structure": {"about": "Coordinations are Hoppe's effective ones, with their weighted bond lengths. An anion's charge is Bader's, with its hydrogens'. A face's anions are those down to 1.2 Å under its outer layer of cations.", "space_group_within_0.05_A": "P2_1", "its_cut_leaves_two_like_faces": true, "the_crystal": {"coordination": 6.7, "bond_A": 2.134, "bader_charge_e": 2.66, "anions": ["4 O on 3 cations at 2.09 Å, -1.31 e", "4 O on 4 cations at 2.20 Å, -1.36 e"]}, "layers_of_cations_from_the_top": {"coordination": [6.4, 6.8, 6.7, 6.7, 6.7, 6.7, 6.8, 6.4], "bond_A": [2.153, 2.135, 2.135, 2.134, 2.134, 2.135, 2.135, 2.152], "bader_charge_e": [2.62, 2.66, 2.66, 2.66, 2.66, 2.66, 2.66, 2.62]}, "spacings_between_them_A": [1.926, 2.006, 1.983, 1.981, 1.983, 2.006, 1.926], "their_changes_from_the_crystal's_percent": [-2.3, 1.4, 0.6, 0.1, 0.6, 1.4, -2.3], "each_face's_anions_and_any_foreign_ones_inside": {"top": ["1 NH2 on 2 cations at 2.31 Å, -0.64 e", "2 NH3 on 1 cation at 2.45 Å, +0.04 e", "4 O on 3 cations at 2.10 Å, -1.31 e", "1 OH on 1 cation at 2.13 Å, -0.72 e"], "bottom": ["1 NH2 on 2 cations at 2.31 Å, -0.64 e", "2 NH3 on 1 cation at 2.45 Å, +0.04 e", "4 O on 3 cations at 2.10 Å, -1.31 e", "1 OH on 1 cation at 2.13 Å, -0.72 e"]}, "cell_A": [[5.209, 0.0, 0.0], [0.0, 6.726, 0.0], [0.0, 0.0, 34.5]], "fractional_positions": {"H": "0.8705 0.1815 0.7967; 0.2917 0.0698 0.7832; 0.9863 0.3716 0.7709; 0.6825 0.3179 0.7686; 0.8363 0.7643 0.7588; 0.2789 0.8569 0.7585; 0.4532 0.0423 0.7429; 0.3749 0.5084 0.7426; 0.6180 0.7837 0.7256; 0.1190 0.7362 0.2741; 0.9536 0.4772 0.2575; 0.8756 0.0106 0.2572; 0.7801 0.6616 0.2415; 0.3381 0.7546 0.2410; 0.1835 0.2019 0.2312; 0.4874 0.1480 0.2289; 0.7958 0.4480 0.2170; 0.3723 0.3388 0.2033", "N": "0.8586 0.2548 0.7711; 0.2838 0.0105 0.7562; 0.8066 0.8101 0.7311; 0.3076 0.7091 0.2687; 0.7853 0.5082 0.2439; 0.3598 0.2649 0.2288", "O": "0.2324 0.5973 0.7471; 0.7636 0.3871 0.7027; 0.2418 0.3168 0.6941; 0.1884 0.8890 0.6800; 0.6788 0.0587 0.6693; 0.7469 0.6479 0.6482; 0.2620 0.5772 0.6398; 0.3291 0.1556 0.6185; 0.8311 0.3215 0.6120; 0.7581 0.9063 0.5895; 0.2420 0.8354 0.5822; 0.1614 0.4161 0.5597; 0.6597 0.5833 0.5551; 0.7425 0.1638 0.5325; 0.2583 0.0930 0.5253; 0.3332 0.6796 0.5024; 0.8333 0.8392 0.4975; 0.7583 0.4258 0.4746; 0.2426 0.3550 0.4674; 0.1597 0.9356 0.4448; 0.6616 0.1028 0.4401; 0.7420 0.6835 0.4176; 0.2582 0.6126 0.4103; 0.3312 0.1976 0.3879; 0.8294 0.3636 0.3814; 0.7623 0.9420 0.3600; 0.2473 0.8710 0.3516; 0.1783 0.4605 0.3304; 0.6884 0.6302 0.3199; 0.7419 0.2024 0.3057; 0.2639 0.1320 0.2972; 0.7329 0.9217 0.2528", "Zr": "0.9686 0.1069 0.7075; 0.4583 0.8688 0.6357; 0.9565 0.6102 0.5937; 0.4580 0.3881 0.5208; 0.9580 0.1306 0.4790; 0.4567 0.9086 0.4061; 0.9585 0.6504 0.3641; 0.4688 0.4123 0.2923", "Hf": "0.0420 0.5960 0.6926; 0.5417 0.3506 0.6528; 0.0410 0.1288 0.5785; 0.5409 0.8713 0.5365; 0.0410 0.6475 0.4634; 0.5412 0.3901 0.4214; 0.0418 0.1686 0.3471; 0.5424 0.9232 0.3072"}}, "notes_on_the_results": {"doubts": ["The first empty level of the film lies so near the vacuum's that it may be a state of the vacuum.", "The bare film that its change counts from lies on another cut of the crystal, so that change includes rearranging the film from one cut to the other."]}, "run_times": ["a crystal's r²SCAN+rVV10 relaxation in VASP, with steps from PET-MAD (12 atoms): 255 s on 16 vCPUs (AMD EPYC).", "a search of the faces with the learned potential PET-MAD, 6 runs (48 to 72 atoms): 167 to 701 s each on 16 vCPUs (AMD EPYC).", "a film's r²SCAN+rVV10 relaxation in VASP, with steps from PET-MAD, 16 runs (48 to 72 atoms): 436 to 1,445 s each on 16 vCPUs (AMD EPYC, Intel Xeon).", "relaxations with the learned potential PET-MAD, 4 runs (48 to 72 atoms): 44 to 104 s each on 8 vCPUs (AMD EPYC).", "a film's single points in VASP, in r²SCAN+rVV10, r²SCAN, PBEsol and the LDA, with Bader's charges by critic2, 2 runs (48 to 72 atoms): 437 to 1,141 s each on 16 vCPUs (AMD EPYC, Intel Xeon).", "a film's one-shot HSE06 single point in VASP, after one in r²SCAN+rVV10, 2 runs (48 to 72 atoms): 672 to 967 s each on 16 vCPUs (AMD EPYC).", "a crystal's single points in VASP, in r²SCAN+rVV10, r²SCAN, PBEsol and the LDA, with Bader's charges by critic2 (12 atoms): 119 s on 8 vCPUs (Intel Xeon).", "a crystal's one-shot HSE06 single point in VASP, after one in r²SCAN+rVV10, 2 runs (12 atoms): 100 to 210 s each on 8 vCPUs (AMD EPYC, Intel Xeon).", "a crystal's single points in VASP, in r²SCAN+rVV10, r²SCAN, PBEsol and the LDA, with Bader's charges by critic2 (12 atoms): 322 s on 16 vCPUs (AMD EPYC).", "a film's HSE06 single point in VASP, after one in r²SCAN+rVV10 (48 atoms): 4,838 s on 32 vCPUs (Intel Xeon).", "a crystal's HSE06 single point in VASP, after one in r²SCAN+rVV10 (12 atoms): 904 s on 16 vCPUs (AMD EPYC).", "a molecule's r²SCAN+rVV10 relaxation in VASP, and its single points in the other functionals (4 atoms): 344 s on 16 vCPUs (Intel Xeon)."]}